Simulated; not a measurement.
{"material": "amorphous As₁₈Se₄₃S₃₉", "nominal_atomic_percent": {"As": 18.0, "S": 39.0, "Se": 43.0}, "how_its_cells_were_made": "A learned potential (a NEP) cooled 6 melts of about 100 atoms (starting temperature 1200 K) at 0.7 K/ps, under 0.3 GPa, and another, PET-MAD, annealed them. VASP, in r²SCAN+rVV10 without spin, then relaxed each glass's atoms and volume at 0 K. The melts were cooled under a load, which was chosen to bring six trial glasses near their measured densities. So fast a quench leaves more disorder than a real glass has, and the composition may really crystallise or unmix.", "cell": "Number 5 of 6. One cell's values scatter about the glass's.", "atoms_in_the_cell": {"As": 18, "S": 39, "Se": 43}, "structure": {"method": "A learned potential's quench, last relaxed in r²SCAN+rVV10 by our DFT code.", "cubic_cell_side_angstrom": 14.2, "positions_angstrom": {"As": [[3.8, 2.15, 0.6], [10.3, 7.25, 6.23], [13.42, 13.67, 5.96], [5.43, 2.6, 10.28], [12.09, 12.72, 10.54], [9.02, 13.02, 7.71], [8.21, 9.42, 5.11], [6.17, 11.9, 14.09], [7.46, 4.24, 2.3], [9.75, 0.21, 11.86], [2.16, 6.52, 7.25], [5.59, 6.23, 10.28], [10.93, 3.62, 1.59], [14.04, 8.36, 11.21], [0.71, 2.34, 6.39], [1.1, 11.74, 10.85], [1.82, 12.78, 3.74], [7.09, 3.49, 7.31]], "S": [[2.98, 2.27, 3.73], [10.59, 5.4, 2.99], [12.39, 7.88, 6.84], [8.62, 4.81, 8.36], [7.02, 12.48, 6.65], [8.89, 11.7, 9.56], [13.12, 9.88, 3.38], [9.35, 9.65, 12.08], [8.86, 0.86, 2.17], [12.33, 6.8, 8.61], [8.18, 5.36, 13.29], [13.09, 4.12, 1.85], [0.31, 10.64, 2.15], [2.52, 4.07, 3.12], [11.08, 12.73, 12.56], [3.01, 4.23, 1.01], [6.49, 8.32, 10.46], [3.42, 6.87, 10.7], [5.23, 12.54, 9.44], [0.91, 5.52, 5.63], [5.51, 12.99, 1.82], [4.19, 5.56, 6.79], [2.11, 10.58, 3.2], [2.1, 8.36, 5.85], [10.38, 3.03, 6.36], [13.76, 4.31, 6.6], [6.71, 7.7, 4.6], [11.27, 13.49, 5.33], [8.87, 4.88, 3.96], [4.87, 11.25, 10.97], [8.56, 2.12, 6.11], [8.89, 8.82, 7.19], [3.82, 13.3, 4.75], [10.27, 5.78, 13.24], [5.07, 8.8, 4.09], [2.28, 9.12, 13.77], [10.97, 0.45, 9.97], [9.55, 13.69, 0.83], [1.11, 7.31, 2.51]], "Se": [[10.38, 11.96, 1.95], [1.18, 8.99, 9.29], [10.71, 1.72, 3.09], [13.19, 7.61, 2.89], [0.88, 0.96, 0.83], [6.68, 11.79, 3.31], [14.19, 13.81, 11.16], [1.0, 4.25, 10.61], [5.76, 4.51, 4.0], [8.86, 10.24, 1.45], [7.89, 13.06, 10.97], [2.22, 1.35, 13.13], [13.88, 1.27, 4.42], [7.47, 6.26, 0.95], [11.87, 8.32, 10.15], [7.63, 13.47, 4.73], [3.24, 12.23, 8.28], [6.95, 1.58, 8.76], [13.95, 3.63, 13.98], [11.13, 4.44, 11.77], [1.31, 7.28, 0.28], [10.62, 11.68, 6.46], [2.58, 5.3, 11.99], [12.2, 2.59, 12.89], [0.18, 11.02, 8.71], [5.74, 9.59, 0.71], [3.12, 13.99, 6.76], [5.3, 2.26, 4.27], [10.04, 8.92, 14.08], [5.53, 6.89, 7.94], [2.23, 13.25, 1.41], [4.4, 8.64, 13.28], [6.45, 1.66, 12.23], [10.19, 8.46, 4.13], [10.35, 3.4, 8.51], [13.58, 1.02, 7.86], [3.37, 1.31, 10.01], [8.69, 8.01, 10.78], [4.13, 12.32, 12.84], [2.32, 3.16, 9.01], [13.67, 10.51, 12.22], [3.98, 9.47, 5.93], [5.57, 3.32, 13.64]]}}, "density": {"method": "The volume that VASP's r²SCAN+rVV10 gave after the learned potential's quench.", "known_error": "It was about 4% under the measured density in 32 chalcogenide glasses and films.", "g_per_cm3": 3.48}, "thermal_conductivity": {"method": "Calculated by the harmonic theory of Allen and Feldman, in r²SCAN+rVV10 without spin, by our plane-wave PAW DFT code. That relaxed the cell's atoms again at its volume, to 0.003 eV/Å, and found its force constants by perturbation theory, at 300 eV and Γ. They were interpolated to 4×4×4 wavevectors, with the long-ranged forces of the Born charges. A mode's diffusivity sums its couplings to the others by the heat flux, and we gave that sum's delta function a Gaussian's standard deviation of 0.44 meV, which is four spacings of the lower half of the modes. The modes have Bose–Einstein statistics, and the structure is frozen at every temperature. Anharmonicity, the long free paths of sound waves, any electrons' heat and a film's interfaces are left out.", "known_error": "It usually reads low, and it failed its check on changes. For about 35 chalcogenide glasses and films at room temperature, it gave a median of about 0.75 of the measured value, and 0.6 to 1.15 for eight in ten. Most bulk selenides read about 0.7, as did Ge₂Sb₂Te₅, the best-measured film, while one laboratory's films and two Te-rich glasses mostly read high. It followed the changes among bulk Ge–Ga–Se glasses, but among like tellurides it did worse than assuming none. Other temperatures are unchecked, and many such glasses soften or crystallise below 600 K.", "cautions": ["Some of these results are doubtful; see the notes after them."], "at_300_k_w_per_m_k": 0.142, "along_x_y_and_z_at_300_k_w_per_m_k": [0.146, 0.126, 0.155], "by_temperature_w_per_m_k": {"100 K": 0.132, "150 K": 0.138, "200 K": 0.14, "250 K": 0.142, "300 K": 0.142, "400 K": 0.143, "500 K": 0.143, "600 K": 0.144}, "notes_on_the_results": {"cautions": ["In this cell, some interpolated modes away from Γ are imaginary, and are left out."]}}, "dielectric_response": {"method": "Perturbation theory in r²SCAN+rVV10 by our DFT code, on one shifted k-point, with the ions' part from the harmonic modes at Γ. One soft mode can dominate that part in a cell.", "known_error": "These weren't checked against measurements, and defect levels in a quenched cell's gap can inflate them. In 99 chalcogenide cells the electronic constant was a median 6% above that of a method in VASP, and the static one 9%.", "electronic_dielectric_constant": 6.45, "static_dielectric_constant": 7.77, "mean_born_charges_e": {"As": 1.65, "S": -0.5, "Se": -0.23}}, "run_times": ["r²SCAN+rVV10 relaxation, perturbation theory with a field and Allen–Feldman sums in our DFT code (100 atoms): 883 s on 16 vCPUs (AMD EPYC)."]}